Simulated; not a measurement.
{"formula": "GaGeO3", "space_group": "P-31m", "property": "spin–orbit splittings at the band edges", "method": {"name": "r²SCAN with spin–orbit coupling", "program": "dft", "known_error": "In our tests on 11 semiconductors with no atom heavier than tellurium, r²SCAN's split-off energies were typically 5% under the measured ones (in Carrier and Wei, arXiv:cond-mat/0403409), while its gaps are usually too narrow, and its spin splittings have had only one test against measurement (Sakano et al., arXiv:1205.3005)."}, "notes": ["The bands, and so the gap, were made self-consistent with spin–orbit coupling, with no atom moved.", "The crystal has an inversion, which with time reversal keeps every level twofold, so no band's spins are split.", "Coordinates of k are in the reciprocal axes of the conventional cell.", "The remaining notes are on the crystal's structure and ground state.", "The gap in r²SCAN is typically 20 to 30% too narrow, by our tests."], "values": {"r²SCAN_gap_without_the_coupling_eV": 3.0, "r²SCAN_gap_with_the_coupling_eV": 3.0, "valence_top_at": "near k = (0.67, −0.33, 0.29)", "conduction_bottom_at": "A", "valence_spin_splitting_meV": 0, "valence_spin_splitting_coefficient_α_eV_Å": 0, "conduction_spin_splitting_meV": 0, "conduction_spin_splitting_coefficient_α_eV_Å": 0}, "structure": {"cell": {"a": 4.956, "c": 5.845}, "sites": [["Ga", "2c", "1/3", "2/3", 0], ["Ge", "2e", 0, 0, 0.2933], ["O", "6k", 0.3378, 0, 0.1868]], "relaxed_in": "r²SCAN", "starting_structure": "a calculated one from the Alexandria database"}, "ground_state": {"method": "r²SCAN", "program": "dft", "energy_above_hull_meV_per_atom": 44, "magnetic_order": "none"}, "notes_on_the_results": {"notes": ["Without the coupling, neither edge is a threefold level that lies clear of the other bands, so no split-off energy is given."]}, "run_times": {"this_property": ["r²SCAN+SOC single point with band energies (10 atoms, 81 k-points, with a search for the band edges): 35 s on 16 vCPUs (AMD EPYC)."]}}